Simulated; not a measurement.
{"formula": "Gd3CuO6", "space_group": "P-1", "property": "magnetic ground state among collinear orders", "method": {"name": "r²SCAN", "program": "dft", "known_error": "On compounds whose moments are Gd's in our tests, it told rightly whether a magnet has a net moment or is an antiferromagnet in 74 of 88, and gave a net moment to 14 of the 68 antiferromagnets."}, "notes": ["The moments are spins alone, and a site's is that within a sphere whose radius is about 0.4 of its atom's shortest bond.", "A label such as Gd1 counts that element's sites, in the structure's order."], "caution": "Some of these results are doubtful; see the notes after them.", "structure": {"cell": {"a": 3.682, "b": 5.452, "c": 6.824, "alpha": 91.61, "beta": 102.54, "gamma": 91.09}, "sites": [["Gd", "1a", 0, 0, 0], ["Gd", "2i", 0.3907, 0.4715, 0.728], ["Cu", "1b", 0, 0, 0.5], ["O", "2i", 0.1238, 0.796, 0.308], ["O", "2i", 0.1424, 0.2783, 0.3778], ["O", "2i", 0.4861, 0.7436, 0.9848]], "relaxed_in": "r²SCAN", "starting_structure": "a calculated one, made by putting other elements into a structure from the Materials Project or the Crystallography Open Database and relaxing it with the learned potential PET-OMat"}, "values": {"magnetic_order": "antiferromagnetic", "kind_of_order_is_decided_in_this_method": true, "net_moment_μB_per_formula_unit": 0.0, "site_moments_μB": {"Gd1": [6.85, -6.85], "Gd2": [6.83, -6.83]}, "list_of_orders": [{"order": "the ground state's order (spins opposed in none of the Gd2–Gd2 pairs at 3.40 Å, all at 3.63 Å, all of the Gd1–Gd2 pairs at 3.66 Å, none at 3.71 Å and none at 5.42 Å)", "energy_meV_per_magnetic_atom": -3.7}, {"order": "spins opposed in none of the Gd2–Gd2 pairs at 3.40 Å, all at 3.63 Å, none of the Gd1–Gd2 pairs at 3.66 Å, all at 3.71 Å and all at 5.42 Å", "energy_meV_per_magnetic_atom": -3.5}, {"order": "spins opposed in all of the Gd2–Gd2 pairs at 3.40 Å, all at 3.63 Å, all of the Gd1–Gd2 pairs at 3.66 Å, none at 3.71 Å and all at 5.42 Å", "energy_meV_per_magnetic_atom": -3.3}, {"order": "parallel spins", "energy_meV_per_magnetic_atom": 0}]}, "ground_state": {"method": "r²SCAN", "program": "dft", "energy_above_hull_meV_per_atom": 14}, "notes_on_the_results": {"notes": ["By their coarse meshes of k-points, the list's energies can be several meV off.", "Spins are parallel out to 3.40 Å, and opposed in all of the Gd2–Gd2 pairs at 3.63 Å and in all of the Gd1–Gd2 pairs at 3.66 Å. The spins form (1 0 −1) layers 1.2 Å apart, three up and three down. The pairs that O bridges at over 140° are Gd–O–Gd at 5.42 Å (168°), all parallel.", "This is the lowest state found from 17 collinear starts. The list's distances and energies, per Gd, are from rougher runs with fewer k-points, on the structure relaxed from parallel spins. With the full k-points, and relaxed only where that promised a gain, this state lies 3.7 meV per Gd below parallel spins. The list leaves out further states, from −3.1 up.", "At its size, the gap in r²SCAN is typically 20 to 40% too narrow, by our tests, and can be under half the real one."]}}